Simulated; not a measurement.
{"formula": "CrSeBr", "space_group": "P3m1", "property": "orbital make-up of the electronic states", "method": {"name": "r²SCAN+rVV10, with Löwdin's projections of the states", "program": "our DFT code", "known_error": "In our tests on 61 crystals, our DFT code and VASP agreed within 0.05 eV on a centre and 1 point on a share nine times in ten, but another choice of orbitals often changes a share by 10 to 60% of itself, and typically moves a centre by 0.1 eV, or by 0.3 for an early metal's d and 0.7 for a metal's p."}, "notes": ["Our DFT code projects the states on free atoms' orbitals, made orthogonal by Löwdin's method, and our own script averages over energy, so counts and shares are approximate.", "A shell's centre is the mean energy of the middle 80% of its filled states, over all its element's atoms, and its marks are the means around their 10% and 90% points. Its count includes its share of the bonds, so a formally empty shell has one too.", "Energies are from the valence-band top, and states are counted down to −17 eV. A shell may have gaps between its marks, so its centre is a mean and needn't be a level. Weight in a distant band can pull a mark far out, and the centre too.", "The shares of the highest filled and the lowest empty state are means over any states that are degenerate with them. Those within 0.3 eV can differ, since a flatter band nearby can outweigh that state.", "The rest of the states lies in shells that aren't named, such as most elements' outer s, or in no orbital, as between the atoms. Most metals' empty p shells aren't projected on, so their neighbours' counts and shares take in part of that weight.", "These states are calculated without spin–orbit coupling, which would split Br 4p and Se 4p.", "The remaining notes are on the crystal's structure and ground state.", "Without a U, the gap in r²SCAN+rVV10 of a compound with moments on an open d shell can be several times too narrow.", "r²SCAN+rVV10 can choose the wrong magnetic order, or give one to a crystal that really has none."], "caution": "The crystal's structure or ground state is in some doubt; see the notes after the results.", "values": {"filled_shells": {"Cr 3d": {"electrons_per_atom": 4.7, "centre_eV": -1.93, "lower_mark_eV": -4.5, "upper_mark_eV": -0.7}, "Se 4p": {"electrons_per_atom": 4.5, "centre_eV": -2.19, "lower_mark_eV": -4.3, "upper_mark_eV": -0.8}, "Br 4p": {"electrons_per_atom": 5.4, "centre_eV": -3.61, "lower_mark_eV": -5.0, "upper_mark_eV": -1.5}}, "shares_within_0.3_eV_of_the_valence_band_top_percent": {"Se 4p": 43, "Cr 3d": 36, "Br 4p": 18, "the rest": 4}, "shares_within_0.3_eV_of_the_conduction_band_bottom_percent": {"Cr 3d": 57, "Se 4p": 27, "Br 4p": 9, "the rest": 7}, "shares_of_the_highest_filled_state_percent": {"Se 4p": 65, "Br 4p": 16, "Cr 3d": 16, "the rest": 3}, "shares_of_the_lowest_empty_state_percent": {"Cr 3d": 61, "Se 4p": 26, "Br 4p": 8, "the rest": 6}, "other_spins_edge_below_the_valence_band_top_eV": 0.41, "other_spins_edge_above_the_conduction_band_bottom_eV": 0.73, "top_and_bottom_have_opposite_spins": false}, "structure": {"cell": {"a": 3.606, "c": 6.159}, "sites": [["Cr", "1a", 0, 0, 0], ["Se", "1b", "1/3", "2/3", 0.2175], ["Br", "1c", "2/3", "1/3", 0.7431]], "relaxed_in": "r²SCAN+rVV10", "starting_structure": "a calculated one from the Alexandria database"}, "ground_state": {"method": "r²SCAN+rVV10", "program": "our DFT code", "energy_above_hull_meV_per_atom": 0, "magnetic_order": "ferromagnetic"}, "notes_on_the_results": {"notes": ["The remaining notes are on the crystal's structure and ground state.", "The gap depends on the magnetic order: on the k-points of the final runs in r²SCAN+rVV10, an order with opposed spins at +0.9 meV per Cr has a gap about 0.3 eV wider than the given order's."]}, "run_times": {"this_property": ["Our DFT code, r²SCAN+rVV10 single point with density of states (3 atoms, 256 k-points, 2,916-point k-mesh for the density of states, spin-polarised): 15 s on 16 vCPUs (Intel Xeon)."]}}